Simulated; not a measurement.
{"formula": "MnP2O6", "space_group": "C2/c", "property": "a calculation that gave no result", "of": {"calculation": "magnetocrystalline anisotropy", "settings": {"functional": "r2SCAN", "self-consistent": false}}, "method": {"name": "magnetocrystalline anisotropy, for the crystal as relaxed in r²SCAN+U (U = 1.7 eV on Mn)", "program": "dft"}, "notes": ["The remaining notes are on the crystal's structure and ground state.", "In our tests on oxides of divalent Mn or Ni, the gap in r²SCAN with a U was mostly too narrow, by up to 1.8 eV.", "r²SCAN+U can choose the wrong magnetic order, or give one to a crystal that really has none."], "caution": "The crystal's structure or ground state is in some doubt; see the notes after the results.", "structure": {"cell": {"a": 12.113, "b": 8.47, "c": 10.245, "beta": 119.44}, "sites": [["Mn", "4c", 0.25, 0.25, 0], ["Mn", "4e", 0, 0.5442, 0.25], ["P", "8f", 0.0091, 0.2335, 0.4782], ["P", "8f", 0.1938, 0.0069, 0.6943], ["O", "8f", 0.0343, 0.372, 0.4104], ["O", "8f", 0.0455, 0.257, 0.9189], ["O", "8f", 0.0792, 0.1128, 0.1525], ["O", "8f", 0.1378, 0.1354, 0.563], ["O", "8f", 0.2045, 0.423, 0.8229], ["O", "8f", 0.2282, 0.0775, 0.8406]], "relaxed_in": "r²SCAN+U (U = 1.7 eV on Mn)", "starting_structure": "a measured one from the Crystallography Open Database"}, "ground_state": {"method": "r²SCAN+U", "program": "dft", "energy_above_hull_meV_per_atom": 0, "magnetic_order": "ferrimagnetic", "kind_of_order_is_decided_in_this_method": false}, "notes_on_the_results": {"notes": ["The anisotropy is not settled, since the spins' response to spin–orbit coupling comes out unstable. An unstable response may be the method's fault, or the calculated collinear order may be no minimum.", "The remaining notes are on the crystal's structure and ground state.", "The magnetic order is undecided, since the lowest states are too close to rank with confidence.", "The gap depends on the order: in r²SCAN+U and on the same k-points, another state, with opposed spins and no net moment, has a gap that is 0.14 eV wider."]}, "run_times": {"this_calculation": ["r²SCAN single point with force-theorem magnetic anisotropy, stopped by an error, 3 runs (36 atoms, 18 k-points, spin-polarised): 57 to 90 s each on 16 vCPUs (AMD EPYC), summing to 3.5 min."]}}